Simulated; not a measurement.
{"material": "Rh(111) on Y₂Si₂O₇(110) (thortveitite structure)", "family": "metal films on oxides and halides", "design": {"metal": "Rh(111)", "substrate": "Y2Si2O7(110)"}, "interface": "Rh(111) on Y₂Si₂O₇(110) (thortveitite structure)", "metal_structure": "fcc", "model": "A clean film on a clean face, at 0 K. It is strained to a common cell with at least six of its atoms to a layer, and never to a smaller one or a multiple of that, even where the two lattices match, so it usually meets the face at many different sites. The work of adhesion is the work to part them, or twice the metal's surface energy if that is less. The contact angle follows from it by the Young–Dupré equation.", "method": "r²SCAN+rVV10 with PAW at 450 eV, in the DFT code. The learned potential PET-MAD searched for the face's reconstruction and the film's placing, and DFT relaxed the lowest that it found, with the ceramic's lower half held and the film's outer layers rigid. There is no dipole correction. Each material's crystal and surface energy, and an insulator's band edges, were calculated once beforehand, and aren't among this design's timed runs.", "check_against_measurements": {"summary": "The work of adhesion was compared with published wetting, mostly read at second hand (Harding 1970, Ogino 1973, Li 1992, Gladkikh 2015, and others). Nearly all is of liquid drops, whose works were divided by 0.78, the median ratio of the liquids' measured tensions to the calculated surface energies. On 46 pairs, changes were 0.73 J/m² off, against 0.84 for predicting none, but changes of substrate alone were no better than predicting none, and Fe, Co and Ni on silica came out about 1 J/m² too low. So the least change is supported only for a change of metal. A single contact angle, fitted to all pairs, does better, at 0.60. Pairs that reacted in the laboratory were left out, though some are allowed here, such as Ti on MgO. The angle was not scored, and the height and the barrier are unchecked. Three pairs that were found later, on Y₂O₃ and BaTiO₃, were missed by 0.4 to 0.6 J/m², and leave those figures nearly as they are. Only 16 of the listed crystals were compared, so the rest are unchecked, as are films of Sb, Bi and compounds.", "properties": {"work of adhesion": {"bar": "missed, with an error in a change of 0.73 J/m² where at most 0.45 was allowed, and 73% of signs right where 80% were needed", "least_change_taken_as_resolved": "0.8 J/m²"}}, "failed": {"a work of adhesion's change between two substrates": "an error in a change of 0.68 J/m², against a bar of 0.45 and 0.60 for predicting no change"}}, "work_of_adhesion_J_per_m2": 1.24, "work_to_part_J_per_m2": 1.24, "work_to_part_before_sides_relax_J_per_m2": 1.55, "work_to_part_by_PET_MAD_J_per_m2": 0.84, "given_back_as_sides_relax_J_per_m2": {"film": 0.1, "ceramic": 0.21}, "contact_angle_degrees": 122, "metal_surface_energy_J_per_m2": 2.67, "ceramic_surface_energy_mean_of_both_faces_J_per_m2": 1.31, "first_layer_above_highest_ceramic_atom_angstrom": 2.16, "first_layer_to_nearest_ceramic_atom": {"Rh–O": {"least_angstrom": 2.11, "mean_angstrom": 2.74, "film_atoms": 13, "film_atoms_near_the_least": 6, "near_means_within_angstrom": 0.35}, "Rh–Y": {"least_angstrom": 2.74, "mean_angstrom": 3.3, "film_atoms": 13, "film_atoms_near_the_least": 3, "near_means_within_angstrom": 0.35}, "Rh–Si": {"least_angstrom": 3.25, "mean_angstrom": 3.75, "film_atoms": 13, "film_atoms_near_the_least": 7, "near_means_within_angstrom": 0.35}}, "in_the_top_angstrom_of_a_cell_of_the_bare_face": "2 O, 1 Y and 1 Si", "area_angstrom2": 79.3, "film_principal_strains": [0.0178, -0.0354], "angle_as_laid_between_film_shortest_in_plane_bond_and_face_shortest_repeat_degrees": 28.5, "k_mesh": [5, 2, 1], "electron_barrier_with_HSE06_edges_eV": 2.83, "ceramic_HSE06_gap_on_its_mesh_eV": 6.62, "barrier_range_over_the_middle_atoms_eV": 0.55, "barrier_definition": "The bulk's HSE06 conduction edge, lined up on the electrostatic potential at the slab's middle atoms, less the slab's r²SCAN+rVV10 Fermi level. The range is the span of those atoms' line-ups. That span is between single sites of a thin, relaxed slab, and isn't the mean's error. In 173 test designs the innermost atoms alone moved the mean by at most about 0.25 eV.", "bulk_HSE06_and_r2SCAN_edges_seconds_on_16_CPUs": 20, "crystals": ["Y₂Si₂O₇ is indexed in C2/m, with a = 6.875 Å, b = 8.963 Å, c = 4.717 Å, β = 101.7°, as DFT relaxed it. It started from the Crystallography Open Database's entry 2013549, which PET-MAD relaxed first."], "structure_relaxed_by_PET_MAD": {"cell_angstrom": [[4.717, 0.0, 0.0], [-2.098, 16.814, 0.0], [0.0, 0.0, 29.374]], "elements": ["O", "O", "O", "O", "O", "O", "Y", "Y", "Y", "Si", "Si", "Si", "O", "O", "O", "O", "O", "O", "O", "O", "O", "Si", "Si", "Si", "Y", "Y", "Y", "O", "O", "O", "O", "O", "O", "O", "O", "O", "O", "O", "O", "Y", "Y", "Y", "Si", "Si", "Si", "O", "O", "O", "O", "O", "O", "O", "O", "O", "Si", "Si", "Si", "Y", "Y", "Y", "O", "O", "O", "O", "O", "O", "Rh", "Rh", "Rh", "Rh", "Rh", "Rh", "Rh", "Rh", "Rh", "Rh", "Rh", "Rh", "Rh", "Rh", "Rh", "Rh", "Rh", "Rh", "Rh", "Rh", "Rh", "Rh", "Rh", "Rh", "Rh", "Rh", "Rh", "Rh", "Rh", "Rh", "Rh", "Rh", "Rh", "Rh", "Rh", "Rh", "Rh", "Rh", "Rh", "Rh", "Rh", "Rh", "Rh", "Rh", "Rh", "Rh", "Rh", "Rh", "Rh", "Rh", "Rh", "Rh"], "positions_angstrom": [[1.794, 3.027, 5.726], [1.095, 8.632, 5.726], [0.396, 14.237, 5.726], [0.268, 0.73, 5.5], [-0.432, 6.335, 5.5], [-1.131, 11.94, 5.5], [2.766, 4.925, 6.073], [2.067, 10.529, 6.073], [1.368, 16.134, 6.073], [1.117, 1.747, 6.428], [0.417, 7.352, 6.428], [-0.282, 12.956, 6.428], [2.238, 0.748, 7.148], [1.538, 6.352, 7.148], [0.839, 11.957, 7.148], [0.198, 2.3, 7.691], [-0.501, 7.905, 7.691], [-1.2, 13.51, 7.691], [3.421, 4.511, 8.093], [2.722, 10.116, 8.093], [2.022, 15.721, 8.093], [4.29, 3.315, 8.805], [3.591, 8.92, 8.805], [2.891, 14.525, 8.805], [2.632, 0.303, 9.303], [1.932, 5.908, 9.303], [1.233, 11.512, 9.303], [0.745, 4.018, 9.692], [0.046, 9.622, 9.692], [-0.653, 15.227, 9.692], [3.341, 2.366, 9.723], [2.642, 7.97, 9.723], [1.942, 13.575, 9.723], [1.203, 1.027, 10.958], [0.533, 6.64, 10.923], [-0.195, 12.227, 10.846], [3.092, 5.0, 11.013], [2.372, 10.635, 11.089], [1.684, 16.194, 11.047], [1.898, 3.122, 11.368], [1.215, 8.734, 11.4], [0.475, 14.3, 11.368], [0.275, 0.061, 11.891], [-0.417, 5.69, 11.844], [-1.105, 11.341, 11.86], [0.451, 4.548, 12.623], [-0.22, 10.22, 12.657], [-0.92, 15.736, 12.636], [4.297, 1.037, 13.011], [3.627, 6.741, 12.897], [3.041, 12.51, 12.87], [2.436, 2.843, 13.516], [1.842, 8.483, 13.591], [0.856, 13.754, 13.523], [3.425, 1.733, 14.201], [2.861, 7.352, 14.202], [2.132, 12.953, 14.152], [1.152, 4.194, 14.72], [0.5, 9.834, 14.739], [-0.146, 15.352, 14.72], [4.44, 2.573, 15.139], [3.992, 8.038, 15.128], [2.818, 14.087, 15.093], [2.559, 0.632, 15.001], [2.087, 6.164, 14.98], [1.827, 11.592, 14.976], [6.776, 6.329, 17.166], [4.436, 5.051, 17.392], [6.855, 8.935, 17.369], [4.439, 7.647, 17.201], [2.163, 11.506, 17.16], [4.484, 10.231, 17.447], [2.249, 14.11, 17.225], [4.557, 12.807, 17.338], [2.318, 16.682, 17.374], [4.634, 15.387, 17.485], [2.322, 19.281, 17.239], [4.676, 17.97, 17.192], [4.736, 20.564, 17.417], [3.611, 6.353, 19.496], [5.989, 5.05, 19.521], [3.678, 8.922, 19.554], [5.974, 7.615, 19.43], [3.682, 11.52, 19.523], [6.066, 10.227, 19.519], [3.768, 14.091, 19.549], [6.105, 12.814, 19.46], [3.814, 16.696, 19.545], [6.183, 15.388, 19.53], [3.848, 19.248, 19.457], [1.47, 17.991, 19.495], [1.536, 20.566, 19.545], [5.188, 6.35, 21.687], [2.809, 5.057, 21.687], [5.228, 8.937, 21.687], [2.849, 7.644, 21.687], [5.268, 11.524, 21.687], [2.889, 10.231, 21.687], [5.308, 14.111, 21.687], [2.929, 12.817, 21.687], [5.348, 16.698, 21.687], [2.969, 15.404, 21.687], [5.388, 19.284, 21.687], [3.009, 17.991, 21.687], [3.05, 20.578, 21.687], [6.76, 6.35, 23.874], [4.381, 5.057, 23.874], [6.8, 8.937, 23.874], [4.421, 7.644, 23.874], [2.123, 11.524, 23.874], [4.462, 10.231, 23.874], [2.163, 14.111, 23.874], [4.502, 12.817, 23.874], [2.203, 16.698, 23.874], [4.542, 15.404, 23.874], [2.243, 19.284, 23.874], [4.582, 17.991, 23.874], [4.622, 20.578, 23.874]]}, "structure_relaxed_by_DFT": {"cell_angstrom": [[4.717, 0.0, 0.0], [-2.098, 16.814, 0.0], [0.0, 0.0, 29.374]], "elements": ["O", "O", "O", "O", "O", "O", "Y", "Y", "Y", "Si", "Si", "Si", "O", "O", "O", "O", "O", "O", "O", "O", "O", "Si", "Si", "Si", "Y", "Y", "Y", "O", "O", "O", "O", "O", "O", "O", "O", "O", "O", "O", "O", "Y", "Y", "Y", "Si", "Si", "Si", "O", "O", "O", "O", "O", "O", "O", "O", "O", "Si", "Si", "Si", "Y", "Y", "Y", "O", "O", "O", "O", "O", "O", "Rh", "Rh", "Rh", "Rh", "Rh", "Rh", "Rh", "Rh", "Rh", "Rh", "Rh", "Rh", "Rh", "Rh", "Rh", "Rh", "Rh", "Rh", "Rh", "Rh", "Rh", "Rh", "Rh", "Rh", "Rh", "Rh", "Rh", "Rh", "Rh", "Rh", "Rh", "Rh", "Rh", "Rh", "Rh", "Rh", "Rh", "Rh", "Rh", "Rh", "Rh", "Rh", "Rh", "Rh", "Rh", "Rh", "Rh", "Rh", "Rh", "Rh", "Rh", "Rh"], "positions_angstrom": [[1.794, 3.027, 5.726], [1.095, 8.632, 5.726], [0.396, 14.237, 5.726], [0.268, 0.73, 5.5], [-0.432, 6.335, 5.5], [-1.131, 11.94, 5.5], [2.766, 4.925, 6.073], [2.067, 10.529, 6.073], [1.368, 16.134, 6.073], [1.117, 1.747, 6.428], [0.417, 7.352, 6.428], [-0.282, 12.956, 6.428], [2.238, 0.748, 7.148], [1.538, 6.352, 7.148], [0.839, 11.957, 7.148], [0.198, 2.3, 7.691], [-0.501, 7.905, 7.691], [-1.2, 13.51, 7.691], [3.421, 4.511, 8.093], [2.722, 10.116, 8.093], [2.022, 15.721, 8.093], [4.29, 3.315, 8.805], [3.591, 8.92, 8.805], [2.891, 14.525, 8.805], [2.632, 0.303, 9.303], [1.932, 5.908, 9.303], [1.233, 11.512, 9.303], [0.745, 4.018, 9.692], [0.046, 9.622, 9.692], [-0.653, 15.227, 9.692], [3.341, 2.366, 9.723], [2.642, 7.97, 9.723], [1.942, 13.575, 9.723], [1.191, 1.034, 10.932], [0.525, 6.641, 10.887], [-0.198, 12.226, 10.823], [3.081, 5.006, 11.0], [2.362, 10.64, 11.081], [1.672, 16.191, 11.027], [1.903, 3.12, 11.372], [1.214, 8.728, 11.395], [0.468, 14.297, 11.363], [0.256, 0.074, 11.865], [-0.419, 5.693, 11.816], [-1.11, 11.345, 11.842], [0.445, 4.543, 12.58], [-0.228, 10.218, 12.631], [-0.941, 15.749, 12.61], [4.257, 1.064, 12.961], [3.65, 6.759, 12.869], [3.051, 12.537, 12.839], [2.446, 2.893, 13.528], [1.855, 8.481, 13.568], [0.866, 13.783, 13.513], [3.424, 1.758, 14.182], [2.88, 7.355, 14.177], [2.137, 12.965, 14.125], [1.101, 4.234, 14.691], [0.512, 9.838, 14.702], [-0.161, 15.381, 14.678], [4.494, 2.526, 15.116], [4.005, 8.045, 15.105], [2.85, 14.072, 15.074], [2.552, 0.662, 14.987], [2.109, 6.173, 14.96], [1.813, 11.61, 14.94], [6.805, 6.327, 17.16], [4.442, 5.044, 17.338], [6.848, 8.933, 17.327], [4.441, 7.648, 17.191], [2.157, 11.512, 17.157], [4.498, 10.232, 17.386], [2.278, 14.104, 17.203], [4.566, 12.797, 17.331], [2.314, 16.671, 17.346], [4.64, 15.375, 17.418], [2.332, 19.272, 17.223], [4.7, 17.95, 17.169], [4.73, 20.553, 17.354], [3.636, 6.344, 19.451], [5.994, 5.041, 19.472], [3.687, 8.919, 19.506], [6.005, 7.622, 19.409], [3.698, 11.516, 19.482], [6.074, 10.216, 19.481], [3.77, 14.09, 19.509], [6.112, 12.813, 19.44], [3.821, 16.694, 19.5], [6.185, 15.391, 19.493], [3.867, 19.257, 19.431], [1.487, 17.984, 19.456], [1.54, 20.563, 19.495], [5.191, 6.348, 21.642], [2.812, 5.055, 21.642], [5.231, 8.935, 21.642], [2.852, 7.641, 21.642], [5.271, 11.522, 21.642], [2.892, 10.228, 21.642], [5.311, 14.108, 21.642], [2.933, 12.815, 21.642], [5.351, 16.695, 21.642], [2.973, 15.402, 21.642], [5.391, 19.282, 21.642], [3.013, 17.988, 21.642], [3.053, 20.575, 21.642], [6.763, 6.348, 23.829], [4.385, 5.055, 23.829], [6.803, 8.935, 23.829], [4.425, 7.641, 23.829], [2.126, 11.522, 23.829], [4.465, 10.228, 23.829], [2.166, 14.108, 23.829], [4.505, 12.815, 23.829], [2.206, 16.695, 23.829], [4.545, 15.402, 23.829], [2.247, 19.282, 23.829], [4.585, 17.988, 23.829], [4.625, 20.575, 23.829]]}, "run_times": ["search of a film's placings with PET-MAD (118 atoms): 152 s on 16 vCPUs (AMD EPYC).", "r²SCAN+rVV10 relaxation of a slab, 5 runs (52 to 118 atoms): 74 to 341 s each on 16 vCPUs (AMD EPYC).", "r²SCAN+rVV10 levels of a slab (118 atoms): 92 s on 16 vCPUs (AMD EPYC)."]}